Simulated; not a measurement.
{"formula": "RbMgInO3", "space_group": "Cmcm", "property": "orbital make-up of the electronic states", "method": {"name": "r²SCAN, with Löwdin's projections of the states", "program": "our DFT code", "known_error": "In our tests on 61 crystals, our DFT code and VASP agreed within 0.05 eV on a centre and 1 point on a share nine times in ten, but another choice of orbitals often changes a share by 10 to 60% of itself, and typically moves a centre by 0.1 eV, or by 0.3 for an early metal's d and 0.7 for a metal's p."}, "notes": ["Our DFT code projects the states on free atoms' orbitals, made orthogonal by Löwdin's method, and our own script averages over energy, so counts and shares are approximate.", "A shell's centre is the mean energy of the middle 80% of its filled states, over all its element's atoms, and its marks are the means around their 10% and 90% points. Its count includes its share of the bonds, so a formally empty shell has one too.", "What a shell has below the lowest energy that is counted, as in the 2s bands of N, O and F, is left out, so its count can be short.", "Energies are from the valence-band top, and states are counted down to −12 eV, or −17 for Rb 4p and In 5s. A shell may have gaps between its marks, so its centre is a mean and needn't be a level. Weight in a distant band can pull a mark far out, and the centre too.", "The shares of the highest filled and the lowest empty state are means over any states that are degenerate with them. Those within 0.3 eV can differ, since a flatter band nearby can outweigh that state.", "These states are calculated without spin–orbit coupling, which would split In 5p and Rb 4p.", "The remaining notes are on the crystal's structure and ground state.", "The gap in r²SCAN is typically 20 to 30% too narrow, by our tests."], "caution": "Some of these results are doubtful; see the notes after them.", "structure": {"cell": {"a": 5.689, "b": 10.885, "c": 5.698}, "sites": [["Rb", "4c", 0, 0.247, 0.25], ["Mg", "4c", 0, 0.9349, 0.25], ["In", "4c", 0, 0.5701, 0.25], ["O", "4c", 0, 0.7562, 0.25], ["O", "8e", 0.2446, 0, 0]], "relaxed_in": "r²SCAN", "starting_structure": "a calculated one from the Alexandria database"}, "values": {"filled_shells": {"Rb 4p": {"electrons_per_atom": 5.9, "centre_eV": -9.35, "lower_mark_eV": -9.6, "upper_mark_eV": -9.1}, "In 5s": {"electrons_per_atom": 0.6, "centre_eV": -4.7, "lower_mark_eV": -9.4, "upper_mark_eV": -3.5}, "In 5p": {"electrons_per_atom": 0.8, "centre_eV": -2.69, "lower_mark_eV": -6.1, "upper_mark_eV": -1.2}, "O 2p": {"electrons_per_atom": 5.2, "centre_eV": -1.62, "lower_mark_eV": -3.9, "upper_mark_eV": -0.3}}, "shares_within_0.3_eV_of_the_valence_band_top_percent": {"O 2p": 94, "In 5p": 1, "the rest": 5}, "shares_within_0.3_eV_of_the_conduction_band_bottom_percent": {"In 5s": 21, "O 2p": 12, "In 5p": 1, "the rest": 66}, "shares_of_the_highest_filled_state_percent": {"O 2p": 95, "the rest": 5}, "shares_of_the_lowest_empty_state_percent": {"In 5s": 21, "O 2p": 8, "In 5p": 1, "the rest": 71}}, "ground_state": {"method": "r²SCAN", "program": "our DFT code", "energy_above_hull_meV_per_atom": 69, "magnetic_order": "none"}, "notes_on_the_results": {"notes": ["The highest energy at which Rb 4p holds most of the states is −9.04 eV, and the next band begins 3.75 eV above that.", "The rest of the states lies in shells that aren't named, such as most elements' outer s, or in no orbital, as between the atoms. At the conduction-band bottom it is so large that the named shells are a poor description. Most metals' empty p shells aren't projected on, so their neighbours' counts and shares take in part of that weight."]}, "run_times": {"this_property": ["Our DFT code, r²SCAN single point with density of states (12 atoms, 5×5×5 k-mesh, 1,210-point k-mesh for the density of states): 10 s on 16 vCPUs (AMD EPYC)."]}}